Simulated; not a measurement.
{"formula": "YPdSb", "space_group": "F-43m", "property": "point defect", "of": {"defect": "Ge on Sb's site"}, "method": {"name": "HSE06 supercell at one k-point, with the atoms held where r²SCAN left them after a search in PBEsol, and corrected for its size", "program": "VASP 6.6.1, with our DFT code for the band gap and the permittivities, and pydefect 0.10.1 for the correction"}, "notes": ["Charges from +1 to −1 were calculated, in a supercell of 48 atoms whose images lie 11.4 Å apart. There, at one mean-value k-point, away from Γ, VASP relaxed eight defect structures with PBEsol, and then, with r²SCAN, the best at each charge that the defect held. A relaxation stops, often at its first step in the second functional, once it is predicted to gain under 4 meV more in the first or 8 meV in the second, and that gain is counted. One that runs out of steps may have up to 50 meV left. The size correction (after Kumagai and Oba) uses a static permittivity of 18.0.", "This method can miss carriers that trap themselves on low-spin Co in its oxides, so it may miss one on Pd here, and a shallow level may in truth be deep.", "Only the nearest neighbours are listed, so longer bonds may be left out.", "A shallow level's depth isn't the hybrid's own, since the model takes its mass and permittivity from the study in r²SCAN."], "caution": "Some of these results are doubtful; see the notes after them.", "values": {"host_band_gap_eV": 0.43, "stable_charges": [0, -1], "transition_levels": [{"charges": "0/-1", "above_valence_band_eV": 0.01, "below_conduction_band_eV": 0.42, "kind": "shallow acceptor"}]}, "structure": {"cell": {"a": 6.575}, "sites": [["Y", "4a", 0, 0, 0], ["Pd", "4c", 0.25, 0.25, 0.25], ["Sb", "4b", 0.5, 0.5, 0.5]], "relaxed_in": "r²SCAN", "starting_structure": "a calculated one from the Materials Project"}, "ground_state": {"method": "r²SCAN", "program": "our DFT code", "energy_above_hull_meV_per_atom": 0, "magnetic_order": "none"}, "notes_on_the_results": {"notes": ["VASP then ran HSE06 on two of the defect's structures and on the perfect cell, with the atoms held. Those are the states that were stable in r²SCAN or might become so, and the hybrid hasn't tested any other charge. The valence-band top is the perfect cell's highest level, moved by r²SCAN's step from its k-point to the true top, and the gap of 0.4 eV is HSE06's by our DFT code. These values leave out spin–orbit coupling, which narrows the ground state's gap by 0.08 eV.", "As the Fermi level rises through the gap, the defect's charge goes from 0 to −1. (0/−1) is shallow: no deeper state of its hole was found, and a hydrogen-like model with a calculated band mass of 0.33 free-electron masses binds it by roughly 0.014 eV. No positive state was found to be stable in the gap.", "Counting from the valence-band top, the study from r²SCAN's energies, in the same gap, has (0/−1) shallow, about 0.014 eV from the valence-band top by a hydrogen-like model.", "At a charge of −1, it has 4 Pd at 2.82 Å and 6 Y at 3.22 Å, where Sb had 4 Pd at 2.85 Å and 6 Y at 3.29 Å.", "In HSE06 some of the charge is in a band at a charge of 0, so that state is left out.", "These further numbers aren't settled. A state at a charge of 0 isn't counted, since some of the charge is in a band. If it is counted, then by HSE06's own states, at 0 and −1, (0/−1) lies 0.34 eV inside the valence band. The energy of so spread a hole depends on the cell. At its one k-point, the perfect crystal's highest filled level lies 0.61 eV below the valence-band top, and the hole gains up to 0.12 eV by exchange with itself.", "The remaining notes are on the crystal's structure and ground state.", "Without spin–orbit coupling, a narrow gap in r²SCAN of a compound of Sb, Te, Hg or Tl can be too wide as well as too narrow."], "on_the_method": {"known_error": "Only two deep acceptors' levels were checked, which were 0.06 and 0.13 eV deeper than measured."}}, "run_times": {"this_property": ["Our DFT code, r²SCAN single point (3 atoms, 5×5×5 k-mesh): 2 s on 4 vCPUs (AMD EPYC 9R45).", "Our DFT code, HSE06 single point with band energies (3 atoms, 6×6×6 k-mesh, bands at 1 k-point): 12 s on 16 vCPUs (AMD EPYC).", "Our DFT code, r²SCAN single point with band energies (3 atoms, 7×7×7 k-mesh, bands at 4 k-points): 3 s on 4 vCPUs (AMD EPYC).", "Our DFT code, r²SCAN DFPT Γ-point phonons, permittivity and Born charges with their ground state (3 atoms, 7×7×7 k-mesh, further k-points of its own for the field's response): 26 s on 4 vCPUs (AMD EPYC).", "pydefect, finite-size charge corrections, 8 runs: 2 s each on 4 vCPUs (Intel Xeon), summing to 16 s.", "Its runs, timed or not, include those on the perfect crystal, and the semilocal search for the defect's structures."]}}